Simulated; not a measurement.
{"stack_from_the_bottom_up": "Al-terminated CuAl2(110) | about 7.5 F atoms per nm² | Al2-terminated CuAl2(110)", "subject": "The electrical resistance and the adhesion of a join that holds foreign atoms, such as an etch, a precursor or the air leaves, as at the floor of a via in a chip's wiring.", "series": ["Conductors on both sides of about 7.5 F atoms per nm² (what changes is the conductor)", "F between two crystals of Al-terminated CuAl2(110) (what changes is its amount)", "About 7.5 foreign atoms per nm² between two crystals of Al-terminated CuAl2(110) (what changes is their element)"], "method": {"structure": "Plane-wave PAW r²SCAN in our DFT code, at 0 K, with a smooth cutoff centred on 570 eV and no spin–orbit coupling. The slab has 107 atoms and 61 Å², with vacuum beyond it and a dipole correction. Its crystals share one plane lattice, at which each bulk was relaxed along the normal. Each lead's outer planes keep that bulk's spacing, and the upper ones move as one block. The rest was relaxed with 12 k-points in the plane and 0.2 eV of Gaussian smearing, without spin.", "search": "The learned potentials PET-MAD-XS and PET-MAD proposed forms, in 1,170 relaxations and short anneals. Those varied each crystal's translation and twin, the foreign atoms' places, those of a compound's unlike atoms, and the number of each lead's atoms at its face (by whole formula units), which come from or go to its bulk. 3 of 4 independent searches ended within 0.01 J/m² of PET-MAD's lowest. r²SCAN relaxed 13 forms, and the lowest that kept both leads' crystals whole is given. The faces, their orientation and the repeat were chosen, and the foreign atoms were kept at the join and from forming a gas's molecules, so their loss wasn't tried.", "resistance": "Landauer transmission at zero bias between two semi-infinite perfect crystals, from plane-wave PAW DFT in our DFT code, in r²SCAN, PBEsol and LAK (the meta-GGA of Lebeda, Aschebrock and Kümmel), all on one structure. The junction's potential comes from a slab of 194 atoms, with about 15 Å or more of each crystal, k-points that span 38 Å or more, a Gaussian smearing of 0.1 eV and no search for lower electronic states. Each crystal's potential comes from a bulk run of its own. The plane waves fade out smoothly around 570 eV in r²SCAN, 510 eV in PBEsol and 570 eV in LAK. The conductance per area, G, is averaged over the electrons' energies at 300 K, with the atoms at rest, and is summed over 100 inequivalent k-points in r²SCAN, on a fixed mesh of 14×14. With G₁ and G₂ the perfect crystals' ballistic conductances, the specific resistance is 1/G − (1/G₁ + 1/G₂)/2, a formula that takes the arriving electrons' directions to be randomised. 1 fΩ m² is 10⁻¹⁵ Ω m².", "adhesion": "The work of separation is the least that was found for a cut at the join, with the foreign atoms free to take any place on either face, so a fast crack may need more. The leads' atoms only relax after each such move, though that can rebuild a face. None comes from or goes to the bulk on parting, so the faces keep any vacancies of the join. The potentials relaxed 1,113 partings, and r²SCAN their best 6. Those came from two independent searches, whose works differed by 0.03 J/m² (4.7%). They tried other places for the foreign atoms only in cuts that ran among them or within about a plane of the nearest, though then from any depth, and only relaxed the other cuts. Each half keeps the stack's plane lattice, and was shaken and relaxed by r²SCAN, with no other search for reconstructions. The energies are single points with 28 k-points and 0.15 eV of smearing, extrapolated to none, each with a search for lower electronic states, which tries other magnetic orders in r²SCAN only. PBEsol and RPBE use r²SCAN's structures, scaled evenly to their own mean volume of the two leads."}, "checks_and_errors": {"resistance": "This method missed its lab check. On sharp joins of 27 pairs of elemental metals, the main method differed from the resistances measured in cold, mostly sputtered multilayers by a factor of 1.8 on average, with 16 too high, and several off by over threefold. A magnet counted by a quarter of the sum of its two spins' resistances. Without the 4 pairs that mix most in those samples the mean factor was 1.6. Where two pairs' measurements differ by over 75%, it ordered them rightly 83% of the time. Through a layer of h-BN it was many orders of magnitude under the one measurement, whose transferred sheet may not have been in clean contact. We found no usable measurement for a conducting liner, a residue or a compound's join. As a second code, SIESTA with TBtrans repeated 88 of our smaller junctions in PBEsol, on the same structures and by the same formula. Of those, 53 had a liner or residue, and 81 were drawn at random. It gave no result on 2 more. It hadn't finished 2 more. Our DFT code's whole resistance differed from SIESTA's by a median 1.9%, and by at most 17%.", "adhesion": "Works of adhesion missed our lab check, on 12 similar pairs, nearly all with Cu. Clean cells at 0 K differed from the measurements, most of which were made hot, by 99% of their size on average (10 too high).", "our_tests_of_these_stacks": "In 12 stacks, longer leads with refined k-points moved the resistance by under 4%, but by 9% through graphene. In eight, denser k-points moved the work by under 1%. The structure is far less sure. Nearly tied forms have differed twofold in resistance. In ten such joins a repeat of 1.6 to 2 times the area, with nearly the same amount, changed the resistance by a median 11% and by up to 33%. It changed the work by a median 11% and by up to 43%, except that the weakest join's doubled. Those changes include any misses of the searches. In 12 drawn at random, a search of twice the effort from another seed ended over 0.01 J/m² lower twice and higher twice, by up to 0.09 J/m² (about 4% of a typical work). ", "limits": "A join with foreign atoms is in the lowest form that was found with the conductors' faces free to rearrange, and not as a process would leave it. Leads of one conductor are aligned or twinned, so their clean join has no ordinary grain boundary and little or no resistance, whereas two conductors' has its own. The repeat is too small for wide islands. Semilocal functionals can make an oxide or a halide conduct too well."}, "layers_in_r²SCAN": {"lower CuAl2": {"crystal": "θ phase", "surface_cells": 3, "principal_strains_in_the_plane_percent": [0.0, 0.0], "strain_along_the_normal_percent": 0.0}, "F": {"atoms": {"F": 5}, "atoms_per_nm2": 8.2, "range_of_their_heights_A": 0.0}, "upper CuAl2": {"crystal": "θ phase", "surface_cells": 3, "principal_strains_in_the_plane_percent": [0.0, 0.0], "strain_along_the_normal_percent": 0.0, "least_angle_between_its_closest_rows_and_those_of_the_crystal_below_deg": 0}, "the_conductor's_atoms_at_the_join_beyond_two_perfect_faces": 0}, "resistance": {"by_method": {"r²SCAN": {"specific_resistance_fOhm_m2": 1.23, "conductance_per_fOhm_m2": 0.4254, "perfect_crystal's_ballistic_conductance_per_fOhm_m2": 0.895, "percent_of_channels_reflected": 52.5, "change_in_the_resistance_on_every_other_k_point_percent": -2.0}, "PBEsol": {"specific_resistance_fOhm_m2": 1.13, "conductance_per_fOhm_m2": 0.4526, "perfect_crystal's_ballistic_conductance_per_fOhm_m2": 0.923, "percent_of_channels_reflected": 51.0, "change_in_the_resistance_on_every_other_k_point_percent": -0.6}, "LAK": {"specific_resistance_fOhm_m2": 1.29, "conductance_per_fOhm_m2": 0.4114, "perfect_crystal's_ballistic_conductance_per_fOhm_m2": 0.88, "percent_of_channels_reflected": 53.3, "change_in_the_resistance_on_every_other_k_point_percent": -2.9}}, "range_across_methods_as_percent_of_their_mean": 13.8, "what_it_adds_to_a_via_of_10_by_10_nm_in_r²SCAN_ohm": 12.3}, "adhesion": {"the weakest cut": {"work_of_separation_J_m2": {"r²SCAN": 0.7, "PBEsol": 0.76, "RPBE": 0.23}, "F_atoms_on_each_half": {"lower": 0, "upper": 5}, "outer_layers_of_each_relaxed_half_ending_at_its_face": {"lower": "3 Al / 6 Al / 3 Al / 6 Cu + 3 Al", "upper": "3 Al / 6 Cu + 3 Al / 6 Al / 5 F"}, "work_functions_of_the_parted_faces_in_r²SCAN_eV": {"lower half": 4.38, "upper half": 4.19}}}, "other_low_forms": [{"r²SCAN_energy_over_the_given_form_J_m2": 0.018, "r²SCAN_specific_resistance_fOhm_m2": 1.1}, {"r²SCAN_energy_over_the_given_form_J_m2": 0.106, "the_conductor's_atoms_at_the_join_beyond_two_perfect_faces": 3, "r²SCAN_specific_resistance_fOhm_m2": 1.75}], "with_copper_for_comparison": {"Cu(111) | about 7.5 F atoms per nm² | Cu(111)": {"specific_resistance_fOhm_m2": {"r²SCAN": 1.11, "PBEsol": 1.05, "LAK": 1.14}, "work_of_separation_J_m2": {"r²SCAN": 1.47, "PBEsol": 1.47, "RPBE": 0.62}, "notes": ["On parting, 1 Cu of the leads moved by over 1 Å (up to 2.7), and the work includes whatever that rebuilding gains."]}}, "bonds_and_charges_in_r²SCAN": {"F": {"its_atoms": {"F": {"atoms": 5}}, "their_neighbours": {"F-F": {"shortest_A": 2.46}, "F-Al": {"shortest_A": 1.75, "within_2.14_A": {"for_each_atom": 2.0, "mean_A": 1.81}}, "F-Cu": {"shortest_A": 3.27}}, "the_leads'_atoms_within_its_range_of_heights": {"Al": {"atoms": 1}}, "the_leads'_atoms_that_it_touches_beyond_that_range": {"Al": {"atoms": 9}}}, "the leads' deeper relaxed planes": {"lower CuAl2": {"Al": {"atoms": 12}, "Cu": {"atoms": 6}}, "upper CuAl2": {"Al": {"atoms": 13}, "Cu": {"atoms": 6}}}}, "notes": ["From the bottom up, the repeat's layers of atoms around the F are 3 Al / 6 Cu + 3 Al / 6 Al + 5 F / 6 Cu + 3 Al / 3 Al, with 1.0, 2.2, 2.2 and 1.0 Å between their mean heights. The plane there that the fewest bonds between the leads' atoms cross has 84% as many as in the lower crystal, counting a bond as fading from 2.63 to 2.94 Å."], "structure": {"about": "The relaxed slab. Its first 21 atoms and its next 27 are perfect crystal, which the lower and the upper lead continue.", "cell_A": [[8.3568, 0.0, 0.0], [-4.0469, 7.3115, 0.0], [0.0, 0.0, 39.0]], "atoms_A": [["Al", 5.603, 0.054, 10.744], ["Al", -2.666, 4.929, 10.744], ["Al", 1.469, 2.492, 10.744], ["Al", 2.85, 0.109, 9.392], ["Al", 2.937, 4.983, 9.392], ["Al", -1.285, 2.546, 9.392], ["Al", 4.222, 2.437, 9.392], ["Al", 0.0, 0.0, 9.392], ["Al", 0.088, 4.874, 9.392], ["Al", 1.469, 2.492, 8.041], ["Al", 5.603, 0.054, 8.041], ["Al", -2.666, 4.929, 8.041], ["Cu", 1.425, 0.054, 7.27], ["Cu", 1.512, 4.929, 7.27], ["Cu", 5.647, 2.492, 7.27], ["Cu", -0.555, 6.147, 7.27], ["Cu", 3.58, 3.71, 7.27], ["Cu", -0.642, 1.273, 7.27], ["Al", 3.536, 1.273, 6.5], ["Al", 3.624, 6.147, 6.5], ["Al", -0.599, 3.71, 6.5], ["Cu", 3.582, 3.715, 24.577], ["Cu", -0.641, 1.278, 24.577], ["Cu", -0.553, 6.152, 24.577], ["Cu", 1.514, 4.933, 24.577], ["Cu", 5.649, 2.496, 24.577], ["Cu", 1.427, 0.059, 24.577], ["Al", 5.605, 0.059, 25.347], ["Al", -2.664, 4.933, 25.347], ["Al", 1.47, 2.496, 25.347], ["Al", 0.002, 0.005, 26.699], ["Al", 0.089, 4.879, 26.699], ["Al", 4.224, 2.442, 26.699], ["Al", 2.939, 4.988, 26.699], ["Al", -1.283, 2.55, 26.699], ["Al", 2.851, 0.113, 26.699], ["Al", -2.664, 4.933, 28.05], ["Al", 1.47, 2.496, 28.05], ["Al", 5.605, 0.059, 28.05], ["Cu", 5.649, 2.496, 28.821], ["Cu", 1.427, 0.059, 28.821], ["Cu", 1.514, 4.933, 28.821], ["Cu", 3.582, 3.715, 28.821], ["Cu", -0.641, 1.278, 28.821], ["Cu", -0.553, 6.152, 28.821], ["Al", 3.625, 6.152, 29.591], ["Al", -0.597, 3.715, 29.591], ["Al", 3.538, 1.278, 29.591], ["Al", 5.611, 0.052, 16.153], ["Al", -2.673, 4.935, 16.153], ["Al", 1.469, 2.493, 15.911], ["Cu", 1.511, 4.932, 15.785], ["Cu", 5.648, 2.493, 15.789], ["Cu", 1.427, 0.055, 15.784], ["Cu", 3.582, 3.711, 15.785], ["Cu", -0.644, 1.276, 15.784], ["Cu", -0.554, 6.149, 15.789], ["Al", 3.624, 6.149, 14.902], ["Al", -0.644, 3.739, 14.866], ["Al", 3.582, 1.248, 14.866], ["Al", 0.86, 6.193, 13.6], ["Al", 5.002, 3.751, 13.599], ["Al", 0.768, 1.303, 13.578], ["Al", 6.294, 1.234, 13.6], ["Al", -1.968, 6.104, 13.6], ["Al", 2.171, 3.683, 13.578], ["Al", 3.548, 1.266, 12.227], ["Al", 3.624, 6.147, 12.239], ["Al", -0.611, 3.717, 12.226], ["Cu", -0.555, 6.148, 11.488], ["Cu", 3.581, 3.709, 11.5], ["Cu", -0.644, 1.274, 11.5], ["Cu", 1.511, 4.93, 11.5], ["Cu", 5.647, 2.492, 11.488], ["Cu", 1.426, 0.054, 11.5], ["Al", 4.421, 2.783, 18.039], ["Al", 0.216, 0.368, 18.038], ["Al", 0.293, 5.216, 18.039], ["Al", -1.401, 7.083, 18.037], ["Al", 2.723, 4.62, 18.038], ["Al", 6.875, 2.205, 18.037], ["Al", 5.612, 0.053, 19.923], ["Al", -2.672, 4.936, 19.923], ["Al", 1.47, 2.495, 20.165], ["Cu", 1.512, 4.933, 20.292], ["Cu", 5.648, 2.495, 20.287], ["Cu", 1.428, 0.057, 20.292], ["Cu", -0.554, 6.151, 20.287], ["Cu", 3.583, 3.712, 20.292], ["Cu", -0.643, 1.278, 20.292], ["Al", 3.583, 1.249, 21.212], ["Al", 3.625, 6.15, 21.176], ["Al", -0.643, 3.74, 21.212], ["Al", 6.295, 1.236, 22.475], ["Al", -1.969, 6.107, 22.475], ["Al", 2.171, 3.684, 22.499], ["Al", 0.862, 6.194, 22.475], ["Al", 5.001, 3.754, 22.475], ["Al", 0.769, 1.305, 22.499], ["Al", 3.625, 6.152, 23.842], ["Al", -0.608, 3.722, 23.854], ["Al", 3.549, 1.271, 23.854], ["F", -2.615, 4.902, 18.038], ["F", 5.553, 0.087, 18.038], ["F", 3.411, 1.35, 18.038], ["F", -0.473, 3.639, 18.038], ["F", 3.624, 6.15, 18.038]]}, "run_times": ["r²SCAN relaxation of a bulk crystal, in our DFT code (6 atoms): 23 s on 16 vCPUs (AMD EPYC).", "r²SCAN relaxation of the bulk crystals on their common plane lattice, in our DFT code (6 atoms): 30 s on 16 vCPUs (AMD EPYC).", "search for the stack's forms with the learned potentials PET-MAD-XS and PET-MAD, 4 runs (107 atoms): 1,209 to 3,523 s each on 16 vCPUs (AMD EPYC, Intel Xeon).", "r²SCAN relaxation of the stack, in our DFT code, 13 runs (107 to 113 atoms): 11 to 25 s each on one H200.", "r²SCAN single point of a strained bulk crystal, in our DFT code (6 atoms): 47 s on 16 vCPUs (AMD EPYC).", "r²SCAN single point, in our DFT code, 5 runs (48 to 110 atoms): 21 to 46 s each on one H200.", "search for the weakest cut with the learned potentials PET-MAD-XS and PET-MAD, 2 runs (107 atoms): 341 to 946 s each on 16 vCPUs (AMD EPYC, Intel Xeon).", "r²SCAN relaxation of one of the parted halves, in our DFT code, 12 runs (48 to 59 atoms): 8 to 20 s each on one H200.", "PBEsol relaxation of a bulk crystal, in our DFT code (6 atoms): 22 s on 16 vCPUs (AMD EPYC).", "PBEsol single point, in our DFT code, 3 runs (48 to 107 atoms): 12 to 20 s each on one H200.", "RPBE relaxation of a bulk crystal, in our DFT code (6 atoms): 21 s on 16 vCPUs (AMD EPYC).", "RPBE single point, in our DFT code, 3 runs (48 to 107 atoms): 12 to 23 s each on one H200.", "r²SCAN transmission in our DFT code, 3 runs (194 to 197 atoms): 73 to 75 s each on one H200.", "PBEsol transmission in our DFT code (194 atoms): 55 s on one H200.", "LAK transmission in our DFT code (194 atoms): 77 s on one H200."]}